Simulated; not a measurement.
{"formula": "Pd14AgSb", "space_group": "P4/mmm", "property": "optical response and colour of a metal", "method": {"name": "r²SCAN", "program": "dft", "known_error": "In our tests on 21 metals, its reflectance near 633 nm missed the measured one by 4 percentage points in the median, but by 19 to 28 in copper, TiN and AuAl₂, and in an earlier test by 38 in VN."}, "notes": ["The spectrum is that of independent particles, without local fields or spin–orbit coupling. The free electrons' damping isn't calculated, but taken as 0.1 eV. The transitions between bands are smeared by 0.1 eV, and their lifetimes, which would smooth peaks and dips, are left out.", "A reflectance is a flat surface's at normal incidence, and the colour is that of its mirror reflection in daylight. They and ε are means over polarisations. The film is free-standing and has that mean ε, and the sunlight is AM1.5G. The sphere is far smaller than the wavelength, and a value for a range is a mean over photon energy.", "The lowest plasmon is taken as the first energy at which ε₁ rises through zero with an ε₂ under 2, or under 5 if that zero is sharp."], "structure": {"cell": {"a": 5.595, "c": 7.831}, "sites": [["Pd", "1a", 0, 0, 0], ["Pd", "1c", 0.5, 0.5, 0], ["Pd", "2e", 0, 0.5, 0.5], ["Pd", "2f", 0, 0.5, 0], ["Pd", "8r", 0.251, 0.251, 0.2486], ["Ag", "1b", 0, 0, 0.5], ["Sb", "1d", 0.5, 0.5, 0.5]], "relaxed_in": "r²SCAN", "starting_structure": "a calculated one from the Alexandria database"}, "values": {"unscreened_plasma_energy_of_free_electrons_eV": 3.9, "least_unscreened_plasma_energy_over_polarisations_eV": 3.61, "polarisation_of_plasmon_and_onset": "across c", "lowest_plasmon_eV": null, "interband_onset_eV": null, "reflectance_percent": {"450 nm": 61, "550 nm": 65, "633 nm": 67, "650 nm": 68}, "permittivity_at_633_nm": {"ε1": -12, "ε2": 20}, "interband_ε2": {"0.5 eV": 136, "0.75 eV": 73, "1 eV": 47, "1.25 eV": 36, "1.5 eV": 28, "2 eV": 19, "3 eV": 9.9, "5 eV": 5.4}, "plasmonic_quality_−ε1/ε2_at_633_nm": 0.61, "colour_CIELAB": {"L*": 85, "a*": 0, "b*": 4, "C*": 4}, "sunlight_absorbed_by_an_opaque_piece_percent": 30, "daylight_through_a_10_nm_film_percent": 23, "width_of_hyperbolic_range_eV": 0.0, "absorption_of_a_small_sphere_in_water_um2_per_um3": {"400 to 700 nm": 17, "700 to 1350 nm": 3.6}, "mean_interband_ε2_from_800_to_2500_nm": 57}, "ground_state": {"method": "r²SCAN", "program": "dft", "energy_above_hull_meV_per_atom": 4, "magnetic_order": "none"}, "notes_on_the_results": {"notes": ["The free electrons' plasma energy is 3.90 eV (4.0 across c and 3.6 along c). The plasmon is given for light polarised across c, where the crystal conducts best. That polarisation's ε₁ first rises through zero at 7.46 eV, but with an ε₂ of 2.5 that is too damped to count as a plasmon. With such a loss a zero counts only if its width is under a fifth of its energy, and this one's width is 5.90 eV. That polarisation has no plasmon up to 24 eV.", "For light polarised across c, the ε₂ of the transitions between bands is already over 1 at 0.3 eV, the lowest energy that is looked at, so no onset is given.", "The absorption of a small sphere of it in water has no strong, clear peak between 0.5 and 5 eV, but rises to 92 μm² per μm³ by 5 eV. The sphere's plasmon needs ε₁ near −3.5 and a small ε₂."]}, "run_times": {"this_property": ["r²SCAN single point with independent-particle optics (16 atoms, 256 k-points, 290 bands, k·p interpolation between the k-points): 3.6 min on 4 vCPUs (AMD EPYC)."]}}